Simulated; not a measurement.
{"formula": "Sc5Co2Sn", "space_group": "I4/mcm", "property": "magnetic ground state among collinear orders", "method": {"name": "r²SCAN", "program": "dft", "known_error": "On metals of V to Ni other than oxides and halides in our tests, it told rightly whether a magnet has a net moment or is an antiferromagnet in 82 of 96, made strong magnets' net moments 14% too large on average, and gave moments to 13 of 22 that have no magnetic order. Its competing phases and elements may have used any of our builds. Put on one zero, their energies agreed within 0.13 meV per atom in nine of ten, but about one magnetic run in fifty ended in another state."}, "notes": ["The moments are spins alone, and a site's is that within a sphere whose radius is about 0.4 of its atom's shortest bond.", "A label such as Sc2 counts that element's sites, in the structure's order.", "The values with spin–orbit coupling rest on a further run, with no atom moved and the spins started along c. All the others leave it out.", "r²SCAN puts the magnetic metals Cr, Fe and Co too low in energy beside many of their compounds, so one that has been made can seem unstable, most of all where that element is among its competing phases.", "Plain r²SCAN's moments in the antiferromagnetic metals that we tested were about right where the measured ones are large, but 1 to 2 μB too high where those are about 2 μB or less. Plain r²SCAN also gives moments, small or large, to many metals that have no magnetic order."], "caution": "Some of these results are doubtful; see the notes after them.", "values": {"magnetic_order": "antiferromagnetic", "kind_of_order_is_decided_in_this_method": true, "net_moment_μB_per_formula_unit": 0.0, "site_moments_μB": {"Sc2": [0.23, -0.23, 0.05, -0.05], "Co": [1.04, -1.04, 0.97, -0.97]}, "with_spin_orbit": {"sizes_of_spin_moments_μB": {"Sc": {"from": 0.0, "to": 0.23}, "Co": 1.0}}, "without_it_on_the_same_k_points": {"sizes_of_spin_moments_μB": {"Sc": {"from": 0.0, "to": 0.23}, "Co": 1.01}}, "list_of_orders": [{"order": "the ground state's order (spins opposed in half of the Co–Co pairs at 3.87 Å and none at 7.20 Å)", "energy_meV_per_magnetic_atom": -7.9}, {"order": "spins opposed in half of the Co–Co pairs at 3.87 Å and all at 7.20 Å", "energy_meV_per_magnetic_atom": -6.6}, {"order": "parallel spins", "energy_meV_per_magnetic_atom": 0}, {"order": "spins opposed in none of the Co–Co pairs at 3.87 Å and all at 7.20 Å", "energy_meV_per_magnetic_atom": 9.0}]}, "structure": {"cell": {"a": 6.856, "c": 13.936}, "sites": [["Sc", "4c", 0, 0, 0], ["Sc", "16l", 0.1742, 0.6742, 0.132], ["Co", "8h", 0.386, 0.886, 0], ["Sn", "4a", 0, 0, 0.25]], "relaxed_in": "r²SCAN", "starting_structure": "a calculated one from the Alexandria database"}, "ground_state": {"method": "r²SCAN", "program": "dft", "energy_above_hull_meV_per_atom": 70}, "notes_on_the_results": {"notes": ["By their coarse meshes of k-points, the list's energies can be several meV off.", "Spins are parallel out to 2.21 Å, and opposed in half of the Co–Co pairs at 3.90 Å and in all at 5.52 Å. The spins form (110) layers 1.1 to 2.6 Å apart, three up and three down.", "This is the lowest state found from 16 collinear starts. The list's distances and energies, per Co, are from rougher runs with fewer k-points, on the structure relaxed from parallel spins. With the two compared states relaxed and with the full k-points, this state lies 12.1 meV per Co below parallel spins. The list leaves out further states, from +10.2 up.", "In its magnetic order, a distortion strains the crystal by up to 0.3%, which is averaged out in the structure that is given."]}}